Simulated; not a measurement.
{"formula": "Ca2Fe2O5", "space_group": "Pnma", "property": "altermagnetism and spin splitting", "method": {"name": "r²SCAN+U (U = 2.5 eV on Fe)", "program": "dft", "known_error": "Its classing of a given order agreed with a second analysis for all 137 antiferromagnets in our tests, and r²SCAN overstated the largest splitting by 40% in the one metal that we set against photoemission (Yang et al., arXiv:2405.12575)."}, "notes": ["A mean splitting is over a k-mesh with points where symmetry allows no splitting, which in our tests made it typically 5% too low, and can hide most of a small one.", "The search can miss an order that alternates from cell to cell, which would be no altermagnet. In our tests on 166 altermagnets that such a search had put below all other sorts of order, a missed one cut that lead by over 25% in a quarter of them, and lay below the altermagnet in two.", "The remaining notes are on the crystal's structure and ground state.", "In our tests on oxides, the gap in r²SCAN with a U missed measured ones by 0.5 eV on average, and was about as often too wide as too narrow.", "r²SCAN+U can choose the wrong magnetic order, or give one to a crystal that really has none."], "values": {"is_altermagnet": true, "largest_spin_moment_within_a_sphere_μB": 3.89, "wave_type": "d", "mean_splitting_in_the_top_1_eV_of_filled_states_eV": 0.007, "mean_splitting_in_the_bottom_1_eV_of_empty_states_eV": 0.009, "largest_splitting_in_those_filled_states_eV": 0.025, "is_clearly_below_other_sorts_of_order": true, "best_other_order_less_best_altermagnet_meV_per_magnetic_atom": 44}, "measured": ["Measured: ordered moment 4.5 μB (for Fe, 4.2 K)."], "structure": {"cell": {"a": 5.449, "b": 14.69, "c": 5.594}, "sites": [["Ca", "8d", 0.0282, 0.1083, 0.4785], ["Fe", "4a", 0, 0, 0], ["Fe", "4c", 0.054, 0.25, 0.9361], ["O", "4c", 0.4002, 0.25, 0.8723], ["O", "8d", 0.0299, 0.6406, 0.9229], ["O", "8d", 0.2285, 0.5179, 0.2714]], "relaxed_in": "r²SCAN+U (U = 2.5 eV on Fe)", "starting_structure": "a measured one from the Crystallography Open Database"}, "ground_state": {"method": "r²SCAN+U", "program": "dft", "energy_above_hull_meV_per_atom": 0, "magnetic_order": "antiferromagnetic"}, "notes_on_the_results": {"notes": ["In the calculated order, spins are opposed in all of the Fe2–Fe2 pairs at 3.43 Å and in all of the Fe1–Fe2 pairs at 3.70 Å. An element's sites are numbered as they come in the structure. The real crystal's pattern can be another.", "It is an altermagnet, of d-wave type. No translation or inversion takes one spin's atoms to the other's, but a twofold screw rotation does. So the two spins' bands are split, with a sign that changes across two surfaces through Γ. Of the orders that were searched, the best that isn't an altermagnet lies 44 meV per Fe higher. That compares the best order of each sort on the structure and k-points of the search's rougher runs, and so leaves out what each gains by relaxing.", "The splittings leave out spin–orbit coupling, and are between each band and the same band of the other spin at its k-point. The largest splitting found in the top 1 eV of the filled states is 0.025 eV, between −0.65 and −0.63 eV from the valence top, at a point near k = (0.25, 0.25, 0.1). Bands are paired in order of energy, which understates a splitting where they cross. Here k is in the reciprocal axes of the conventional cell."]}}